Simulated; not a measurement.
{"formula": "Cs2Zn(CO3)2", "space_group": "R-3m", "property": "effective masses", "method": {"name": "r²SCAN+rVV10 without spin–orbit coupling or phonons, as the bare bands' conductivity masses, averaged over each edge's carriers at 300 K", "program": "The DFT code and BoltzTraP2 26.3.1", "known_error": "In our tests against HSE06 with spin–orbit coupling, r²SCAN's mean masses were 8% off for the electrons of 12 semiconductors and 13% off for the holes of nine, which were mostly too light."}, "notes": ["A carrier's mass is the harmonic mean over directions.", "The distance to the next band is the least at one k-point, among the states within 0.1 eV of the edge.", "Values are capped at 50 mₑ. A heavier mass is only rough, and the interpolation's noise can make it far too light.", "The remaining notes are on the crystal's structure and ground state.", "The gap in r²SCAN+rVV10 is typically 20 to 30% too narrow, by our tests."], "caution": "The crystal's structure or ground state is in some doubt; see the notes after the results.", "structure": {"cell": {"a": 5.273, "c": 20.333}, "sites": [["Cs", "6c", 0, 0, 0.2138], ["Zn", "3a", 0, 0, 0], ["C", "6c", 0, 0, 0.39], ["O", "18h", 0.1415, 0.8585, 0.6079]], "relaxed_in": "r²SCAN+rVV10", "starting_structure": "a calculated one from the Alexandria database"}, "values": {"electron_mass_mₑ": 0.7, "electron_masses_by_direction_mₑ": {"in the ab plane": 0.5, "along c": 3.5}, "electron_density_of_states_mass_mₑ": 0.93, "effective_density_of_conduction_states_at_300_K_per_cm3": 2.3e+19, "conduction_bottom_at": "Γ", "distance_to_the_next_conduction_band_eV": 0.89, "hole_mass_mₑ": 2.3, "hole_masses_by_direction_mₑ": {"in the ab plane": 1.5, "along c": "over 50"}, "hole_density_of_states_mass_mₑ": 4.1, "effective_density_of_valence_states_at_300_K_per_cm3": 2.1e+20, "valence_top_at": "Γ", "distance_to_the_next_valence_band_eV": 0.23}, "ground_state": {"method": "r²SCAN+rVV10", "program": "dft", "energy_above_hull_meV_per_atom": 75, "magnetic_order": "none"}, "notes_on_the_results": {"notes": ["Holes, whose edge lies at Γ: 1.54 mₑ in the ab plane and 1900 along c, with a harmonic mean of 2.31. Their density-of-states mass, with all bands and valleys, is 4.09 mₑ. At the edge's own wavevector, the next band lies 0.30 eV lower. Among the states within 0.1 eV of the edge, that vertical distance falls to about 0.23 eV.", "The remaining notes are on the crystal's structure and ground state.", "The crystal's strongest bonds, judged by their lengths, formed layers before its relaxation, and now form a three-dimensional network."]}, "run_times": {"this_property": ["r²SCAN+rVV10 single point with band energies (11 atoms, 108 k-points, bands at 40 k-points): 10 s on 4 vCPUs (Intel Xeon).", "r²SCAN+rVV10 single point with band energies, 4 runs (11 atoms, 108 k-points): from 5 s (bands at 139 k-points) to 10 s (bands at 320 k-points) on 16 vCPUs (Intel Xeon), summing to 31 s.", "BoltzTraP2, band interpolation and Boltzmann transport (11 atoms, 3 bands, 246 irreducible k-points): 5 s on 4 vCPUs (AMD EPYC).", "Together these used 9.3 vCPU-minutes."]}}